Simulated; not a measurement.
{"formula": "Ge4Se3S", "space_group": "P-1", "property": "point defect", "of": {"defect": "V on Ge's site", "site": ["Ge", "2i", 0.2415, 0.6162, 0.6207]}, "method": {"name": "r²SCAN+rVV10 supercell at one k-point, searched from several starting structures in PBEsol, corrected for its size, and set against HSE06's band edges", "program": "VASP 6.6.1, with our DFT code for the band edges and the permittivity, and pydefect 0.10.1 for the correction", "known_error": "Twenty-nine levels of Ti to Cu, nearly all in tetrahedral semiconductors, were 0.2 eV from measured ones on average, but both in gaps of over 3.5 eV were 0.8 too high; formation energies were 0.5 eV off for Schottky and Frenkel pairs, nearly all in halides, and a like calculation of neutral oxygen vacancies was 0.8 eV off."}, "notes": ["Where V has a partly filled d or f shell, its levels are less sure, since r²SCAN misplaces such a shell.", "The remaining notes are on the crystal's structure and ground state.", "The gap in r²SCAN+rVV10 is typically 20 to 30% too narrow, by our tests."], "caution": "Some of these results are doubtful; see the notes after them.", "structure": {"cell": {"a": 5.877, "b": 5.877, "c": 11.481, "alpha": 101.78, "beta": 102.24, "gamma": 100.62}, "sites": [["Ge", "2i", 0.1279, 0.2457, 0.1247], ["Ge", "2i", 0.2415, 0.6162, 0.6207], ["Ge", "2i", 0.244, 0.8698, 0.3799], ["Ge", "2i", 0.3624, 0.255, 0.8678], ["Se", "2i", 0.2074, 0.6968, 0.1511], ["Se", "2i", 0.2975, 0.8065, 0.8499], ["Se", "2i", 0.3034, 0.2988, 0.3547], ["S", "2i", 0.1889, 0.2113, 0.6501]], "relaxed_in": "r²SCAN+rVV10", "starting_structure": "an ordered model of a disordered alloy, made by putting other elements into a structure from the Materials Project or the Crystallography Open Database and relaxing it with the learned potential PET-OMat"}, "values": {"host_band_gap_eV": 1.45, "stable_charges": [0], "transition_levels": [], "formation_energy_with_fermi_level_at_valence_band_top_eV": {"+1": 1.44, "0": 1.41, "-1": 2.93}, "formation_energy_with_fermi_level_in_mid_gap_eV": 1.41, "growth_for_these_energies": {"favours_the_defect": "most", "chemical_potentials_from_elements_at_0_K_eV": {"V": -2.29, "Ge": 0.0}, "in_equilibrium_with": ["the phases into which the crystal would decompose, in its place", "elemental Ge", "solid GeSe from Alexandria", "solid V₃S₄ from the Materials Project"]}, "unpaired_electrons": {"0": 3}}, "ground_state": {"method": "r²SCAN+rVV10", "program": "our DFT code", "energy_above_hull_meV_per_atom": 31, "magnetic_order": "none"}, "notes_on_the_results": {"notes": ["Charges from +3 to −1 were calculated, in a supercell of 64 atoms whose images lie 11.8 Å apart. There, at one mean-value k-point, away from Γ, VASP relaxed 100 defect structures with PBEsol, and then, with r²SCAN+rVV10, the best at each charge that the defect held. A relaxation stops, often at its first step in the second functional, once it is predicted to gain under 4 meV more in the first or 8 meV in the second, and that gain is counted. One that runs out of steps may have up to 50 meV left. The size correction (after Kumagai and Oba) uses a static permittivity of 17 to 22 by axis. Each of three sites of Ge had its own search through the charges. The numbers here are for the site Ge2, on which the defect costs least in r²SCAN+rVV10, to within 0.05 eV, at a charge of 0. Of the four sites that Ge has, only three were calculated.", "Aligned by the mean electrostatic potential, HSE06's valence-band top lies 0.15 eV below r²SCAN+rVV10's, and its conduction-band bottom 0.21 eV above r²SCAN+rVV10's, whose gap is 1.10 eV with the supercell's settings. Unless it is said below, a deep level stays put while those edges move, so its depth changes by that edge's shift.", "With r²SCAN+rVV10, VASP also ran the states that are stable or nearly so in a larger supercell, of 144 atoms whose images lie 15.6 Å apart, but at a charge of +1, a carrier that was held in the first cell didn't stay localised there. So they all keep the first cell's energies, of which that state's is less sure than usual.", "The defect is neutral at every Fermi level, with no level in the gap. No positive state was found to be stable in the gap (though the crossing (+1/0) lies only 0.04 eV inside the valence band). No negative state was found to be stable in the gap (though the crossing (0/−1) lies only 0.07 eV inside the conduction band).", "At a charge of 0, with three unpaired electrons and 90% of the atoms' spin on one V, it has 1 S at 2.48 Å, 3 Se at 2.59 to 2.72 Å and 2 Ge at 2.91 to 2.96 Å, where Ge had 1 S at 2.44 Å and 2 Se at 2.57 Å, and lies 0.7 Å off the site.", "These energies put the crystal 31 meV per atom above its competing phases of other formulas, so it is taken as level with them, which narrows the chemical potentials' range or fixes them.", "The levels on the other sites are only for information, and are from r²SCAN+rVV10's energies, counted from HSE06's valence-band top. On Ge3 it costs 0.10 eV more in mid-gap, and has (0/−2) at 1.30 eV. On Ge1 it costs 0.33 eV more in mid-gap, and has (+1/0) at 0.14 eV.", "With the Fermi level at the valence-band top, the formation energy is 2.85 eV at a charge of +3. By these runs that charge is never stable, and in a larger cell the defect may not keep it.", "At a charge of −1, where it isn't stable, the last carriers may be the band's own, which only so small a cell holds near the defect. Only the nearest neighbours are listed, so longer bonds may be left out. An element's sites are numbered in the order in which the structure lists them."]}, "run_times": {"this_property": ["Our DFT code, r²SCAN single point (16 atoms, 32 k-points): 13 s on 4 vCPUs (AMD EPYC).", "Our DFT code, r²SCAN single point (16 atoms, 140 k-points): 18 s on 16 vCPUs (AMD EPYC).", "Our DFT code, r²SCAN single point with band energies, 3 runs (16 atoms): from 8 s (60 k-points, bands at 4 k-points) to 20 s (32 k-points, bands at 133 k-points) on 16 vCPUs (AMD EPYC), summing to 41 s.", "Our DFT code, r²SCAN single point with band energies (16 atoms, 32 k-points, bands at 15 k-points): 17 s on 4 vCPUs (AMD EPYC).", "Our DFT code, HSE06 single point with band energies (16 atoms, 60 k-points, bands at 9 k-points): 6.8 min on 32 vCPUs (AMD EPYC).", "Our DFT code, r²SCAN DFPT Γ-point phonons, permittivity and Born charges with their ground state (16 atoms, 84 k-points, 216-point k-mesh for the density and further k-points of its own for the field's response): 7.6 min on 16 vCPUs (AMD EPYC).", "pydefect, finite-size charge corrections, 102 runs: 1 to 4 s each on 4 vCPUs, summing to 4.5 min.", "Its runs, timed or not, include those on the perfect crystal, and any on an element, but not those behind its hull of competing phases."]}}